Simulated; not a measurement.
{"formula": "Fe6NiRh", "space_group": "Cmmm", "property": "relaxed structure and formation energy", "method": {"name": "r²SCAN", "program": "dft", "known_error": "On magnetic metals in our tests, it missed measured formation enthalpies by 0.08 eV per atom and volumes by 2% on average. Its competing phases and elements may have used any of our builds. Put on one zero, their energies agreed within 0.13 meV per atom in nine of ten, but about one magnetic run in fifty ended in another state."}, "notes": ["A learned potential took the relaxation's first steps, and DFT finished it. No distortion of lower symmetry was looked for, except any that an order of spins or orbitals brings, so the crystal may be unstable against one.", "The hull is built from a list of measured and predicted phases of these elements, in the same method. Most of those were relaxed by a learned potential and then loosely by DFT, which in a few left the potential's cell as it was.", "In our tests the cohesive energies of 22 transition metals missed by 0.4 eV per atom on average, and a compound carries its elements' errors in proportion.", "The states at the Fermi level are averaged over about 0.1 eV.", "A label such as Fe1 counts that element's sites, in the structure's order.", "The formation energy is relative to ferromagnetic bcc Fe, ferromagnetic fcc Ni and fcc Rh.", "Our list of phases has no other structure of this formula, so none was compared.", "r²SCAN puts the magnetic metals Cr, Fe and Co too low in energy beside many of their compounds, so one that has been made can seem unstable, most of all where that element is among its competing phases. In our tests, the formation energies of CoSb, Co₂P, Zr₂Co, HfCo₂, FeGe, FeSi and Cr₃Si lay about 0.1 to 0.2 eV per atom above measured ones, but those of Pt's alloys with Cr or Fe (CrPt₃, FePt, FePt₃ and Fe₃Pt) lay about as far below.", "The calculation leaves out spin–orbit coupling, which is strong on Rh, and can change or remove the moments, and with them the order and any gap.", "r²SCAN can give a metal moments that are too large, or that the real one lacks, and can choose the wrong order."], "values": {"formation_energy_eV_per_atom": -0.089, "energy_above_hull_meV_per_atom": 26, "cohesive_energy_eV_per_atom": 4.85, "band_gap_eV": 0.0, "states_at_fermi_level_per_eV_per_atom": 0.44, "unenhanced_sommerfeld_coefficient_mJ_per_K2_per_mol_of_atoms": 1.04, "density_g_per_cm3": 8.49, "volume_Å3_per_atom": 12.14, "magnetic_order": "ferromagnetic", "kind_of_order_is_decided_in_this_method": true, "net_moment_μB_per_formula_unit": 19.06, "dimensions_of_bonding": 3, "is_polar": false, "nearest_neighbours_Å": {"Fe–Fe": 2.48, "Fe–Ni": 2.49, "Fe–Rh": 2.51}, "neighbours": {"Fe1": "10 Fe (4 at 2.51, 2 at 2.87 and 4 at 2.91 Å), 2 Ni at 2.51 Å and 2 Rh at 2.51 Å", "Fe2": "10 Fe at 2.48 to 2.93 Å, 2 Ni at 2.49 Å and 2 Rh at 2.52 Å", "Fe3": "10 Fe (8 at 2.48 to 2.54 and 2 at 2.87 Å), 2 Ni at 2.90 Å and 2 Rh at 2.92 Å", "Ni": "12 Fe (4 at 2.49, 4 at 2.51 and 4 at 2.90 Å) and 2 Rh at 2.87 Å", "Rh": "12 Fe (4 at 2.51, 4 at 2.52 and 4 at 2.92 Å) and 2 Ni at 2.87 Å"}, "lowest_mixture_of_other_formulas": [{"formula": "Fe3Rh", "space_group": "P4/mmm", "share_of_atoms": 0.5, "formation_energy_eV_per_atom": -0.165, "structure_is_from": "Alexandria"}, {"formula": "Fe8Ni", "space_group": "I4/mmm", "share_of_atoms": 0.321, "formation_energy_eV_per_atom": -0.044, "structure_is_from": "Alexandria"}, {"formula": "FeNi", "space_group": "P4/mmm", "share_of_atoms": 0.179, "formation_energy_eV_per_atom": -0.105, "structure_is_from": "the Materials Project"}], "energy_above_that_mixture_meV_per_atom": 26}, "structure": {"cell": {"a": 5.74, "b": 8.237, "c": 4.107}, "sites": [["Fe", "4e", 0.25, 0.25, 0], ["Fe", "4h", 0.2449, 0, 0.5], ["Fe", "4j", 0, 0.2484, 0.5], ["Ni", "2a", 0, 0, 0], ["Rh", "2b", 0.5, 0, 0]], "relaxed_in": "r²SCAN", "before_relaxation": {"source": "a calculated one from the Alexandria database", "space_group": "Cmmm", "cell": {"a": 5.776, "b": 8.268, "c": 4.114}, "sites": [["Fe", "4e", 0.25, 0.25, 0], ["Fe", "4h", 0.2429, 0, 0.5], ["Fe", "4j", 0, 0.2493, 0.5], ["Ni", "2a", 0, 0, 0], ["Rh", "2b", 0.5, 0, 0]]}}, "run_times": {"relaxation_and_ground_state": ["The learned potential PET-OMat, first guess at the structure, which DFT may not use (8 atoms): 12 s on 4 vCPUs (AMD EPYC).", "r²SCAN single point, 12 runs (8 atoms): from 11 s (90 k-points, spin-polarised) to 50 s (480 k-points, spin-polarised, light settings) on 4 vCPUs, summing to 4.4 min.", "r²SCAN single point, 18 runs (spin-polarised): from 13 s (16 atoms, 240 k-points, light settings) to 92 s (16 atoms, 500 k-points) on 16 vCPUs, summing to 7.3 min.", "r²SCAN relaxation, 4 runs (spin-polarised): from 14 s (8 atoms, 420 k-points, 6 steps) to 36 s (16 atoms, 240 k-points, 8 steps) on 16 vCPUs (AMD EPYC), summing to 94 s.", "r²SCAN single point with band energies (8 atoms, 864 k-points, bands at 352 k-points, spin-polarised): 39 s on 16 vCPUs (AMD EPYC).", "Together these used 2.8 vCPU-hours."]}}